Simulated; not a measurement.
{"material": "amorphous SiO₂/largely crystalline HfO₂ with an oxide layer of 50% Mo and 50% Pm", "family": "dipole layers between amorphous silica and largely crystalline hafnia", "design": {"dopant": "Mo", "codopant": "Pm", "share": 50}, "added_cations_1e14_per_cm2": {"Mo": 3.63, "Pm": 3.63}, "method": "Learned potentials made this structure. NEP89 quenched the two films, and PET-MAD relaxed them, and then, with every mass set to 25 u, melted the middle of the stack at 5000 K, held it at 3200 K for 4.5 ps, cooled it to 1400 K in 9 ps and then to 100 K, and relaxed it. r²SCAN in our DFT code at 500 eV (PAW, Γ point, dipole correction) then relaxed it for up to 12 steps, towards 0.12 eV/Å. Atoms tagged 0 stayed where the potentials put them, and those tagged 2 moved as one body. The undoped stacks' and crystalline oxides' values were calculated beforehand in our DFT code, with the same PAW files. A threshold shift is the vacuum step of a blank, which is the same stack with a layer of HfO₂, less this stack's. The learned potential is poor for open 4f shells, so it melted La in place of Pm, and only the DFT relaxation tells the two apart. There Pm is trivalent, with its 4f electrons held in the core, so their levels are left out of the gap.", "check_against_measurements": "This method missed its check: for six elements, differences between mean shifts were 0.32 V off, where 0.25 was allowed and predicting no change gives 0.44. That supports a large change's direction, and not its size. The other quantities are unchecked. No measured shift was compared for Mo. No measured shift was compared for Pm.", "limits": "There is no silicon channel, gate metal or fixed charge, and the layer was put at the interface by hand. The potentials have no explicit long-range electrostatics. PET-MAD's energies favour large dipoles more than r²SCAN's do, so it probably exaggerates differences between layers. The slab's free faces can set its gap. The melt's height is fixed by an assumed volume for each oxide, which the added thickness mostly repeats.", "note": "This is one small glass. Its step scatters from glass to glass by 0.6 to 1.2 V, depending on the layer, so only the mean of many is a prediction. A state's shares are as our DFT code divides it among the atoms, and another division would give other shares.", "caution": "Some of these results are doubtful; see the notes after them.", "zero_of_the_shifts": "The blank only adds HfO₂ to HfO₂, which should shift nothing, yet its vacuum step lies 0.26 ± 0.05 V from that of the stack with no layer, for an unknown cause. So the zero of these shifts is unsure by about that much, and those from the blank were mostly more negative than the measured ones.", "threshold_shift_of_all_cells_V": {"mean": -0.366, "standard_error": 0.074, "cells": 124, "mean_from_the_stack_with_no_layer": -0.095}, "r2SCAN": {"vacuum_step_hafnia_less_silica_eV": -1.609, "slab_gap_eV": 2.74, "highest_filled_state_shares": {"O": 0.95, "Si": 0.0, "Hf": 0.04, "Mo": 0.0, "Pm": 0.01}, "lowest_empty_state_shares": {"O": 0.38, "Si": 0.0, "Hf": 0.03, "Mo": 0.58, "Pm": 0.01}, "threshold_shift_V": -0.036, "largest_force_left_eV_per_angstrom": 1.129, "dopants": {"Mo": {"effective_coordination_number": 4.08, "oxygen_bond_angstrom": 1.799, "share_of_its_oxygens_on_Si": 0.17, "share_of_its_oxygens_on_Hf": 0.33}, "Pm": {"effective_coordination_number": 6.46, "oxygen_bond_angstrom": 2.411, "share_of_its_oxygens_on_Si": 0.09, "share_of_its_oxygens_on_Hf": 0.61}}, "Si_O_Si_bridges": 45, "oxygens_on_one_Si": 6, "O_O_bonds": 0}, "structure_from_the_learned_potentials": {"cell_angstrom": [10.5, 10.5, 30.0], "elements": "O O O O O O Si Si Si O O O Si O Si Si Si Si O O O O O Si O O O Si O O Si O O O Si O O O Si O O Si O O O O O Si Si O Si O O O O O Si O O Si O Si O Si Si Si O O Si O O O O Hf Hf O Hf Hf O O Hf O O O Hf O O O O O O O Hf O Hf O O O O O Hf Hf O O O Hf Hf Hf O Hf O Hf O O O Hf O Hf O O O O O Hf O O O O O Hf O O Hf O Hf O O O Hf O O Hf Hf O O Mo Pm O O O O O Mo O Pm Pm O O Mo Mo O O Pm O O O O O O O", "tags": "11001100000011010001100001110101101101101100000100001011100001010101011112222112122221212122212121222122211211112112121221211112221211111111221211111111111111111111111111", "positions_angstrom": [[1.761, 5.551, 12.869], [3.167, 5.562, 10.635], [2.245, 6.961, 5.955], [9.739, 0.756, 5.169], [0.25, 1.331, 10.891], [7.007, 10.331, 10.177], [4.377, 3.445, 6.737], [8.325, 4.834, 6.517], [2.793, 5.748, 6.884], [3.972, 4.904, 6.104], [1.731, 2.239, 8.807], [9.006, 8.667, 5.496], [3.468, 0.024, 11.759], [4.354, 9.423, 12.577], [6.05, 4.673, 8.745], [7.703, 9.895, 11.59], [5.438, 9.182, 6.573], [8.047, 7.608, 6.294], [8.058, 1.578, 6.94], [1.878, 10.056, 11.786], [4.396, 7.831, 10.592], [2.16, 9.079, 7.706], [0.265, 2.458, 6.745], [9.608, 6.411, 8.528], [4.755, 3.789, 8.297], [7.209, 4.048, 9.733], [5.13, 6.948, 13.039], [0.363, 10.255, 11.131], [3.973, 8.956, 5.898], [7.969, 1.979, 14.885], [6.451, 1.424, 6.817], [7.4, 0.513, 12.706], [3.858, 3.926, 12.612], [10.213, 9.863, 7.376], [8.71, 4.339, 10.351], [9.898, 3.4, 9.7], [1.187, 9.284, 5.298], [5.557, 6.003, 9.452], [4.149, 2.574, 13.517], [9.506, 5.06, 7.63], [9.233, 5.891, 10.018], [2.621, 4.614, 11.812], [5.422, 9.258, 8.216], [1.712, 4.614, 7.355], [3.032, 2.526, 6.623], [6.487, 8.022, 6.167], [5.645, 2.652, 6.105], [4.046, 6.515, 9.676], [9.346, 2.083, 6.079], [3.34, 6.514, 8.196], [2.411, 8.58, 6.17], [6.914, 4.845, 7.364], [2.346, 4.517, 16.956], [8.411, 7.38, 7.902], [0.543, 9.404, 9.808], [9.358, 9.746, 11.634], [0.764, 2.64, 10.111], [0.404, 7.352, 8.299], [8.251, 6.157, 5.58], [1.647, 2.975, 7.378], [6.047, 0.08, 6.014], [5.216, 8.196, 11.965], [5.942, 1.275, 8.35], [6.856, 1.082, 14.121], [10.173, 9.781, 5.755], [5.62, 10.494, 9.307], [8.738, 3.546, 5.595], [4.303, 0.197, 10.315], [0.667, 8.96, 8.32], [5.766, 2.26, 13.627], [0.028, 4.043, 14.713], [3.488, 1.379, 12.637], [2.033, 4.191, 21.262], [2.066, 4.391, 23.299], [9.064, 4.384, 23.305], [0.315, 0.249, 23.007], [0.32, 6.974, 24.4], [7.353, 7.879, 20.671], [1.563, 6.883, 20.555], [7.318, 5.5, 23.02], [8.44, 0.342, 19.56], [7.318, 0.25, 23.014], [5.569, 5.83, 24.831], [0.299, 2.971, 22.816], [3.816, 1.721, 24.4], [9.369, 7.01, 20.386], [2.065, 0.581, 24.817], [10.427, 5.601, 18.321], [5.563, 3.019, 24.785], [3.678, 5.637, 19.76], [2.075, 8.274, 24.763], [3.834, 8.223, 22.812], [0.311, 1.722, 24.399], [5.641, 6.774, 20.78], [3.824, 6.976, 24.4], [8.325, 8.011, 16.584], [9.07, 8.271, 24.777], [6.972, 3.785, 18.764], [2.07, 5.834, 24.823], [2.058, 3.021, 24.766], [5.57, 9.636, 23.296], [0.311, 8.573, 20.559], [9.066, 0.576, 24.825], [3.819, 0.25, 23.005], [5.574, 8.272, 24.775], [7.615, 2.96, 20.639], [5.652, 5.37, 19.131], [5.569, 4.385, 23.308], [5.919, 2.601, 16.711], [3.771, 3.427, 20.511], [0.365, 8.254, 18.421], [4.199, 3.905, 16.653], [5.561, 0.576, 24.823], [5.766, 7.881, 15.713], [4.854, 5.759, 17.285], [7.314, 1.722, 24.407], [5.405, 10.003, 17.913], [9.065, 9.635, 23.298], [7.879, 0.68, 17.374], [9.073, 5.829, 24.829], [3.824, 2.972, 22.819], [9.411, 6.23, 13.647], [3.822, 5.498, 23.015], [4.808, 10.445, 19.698], [3.669, 8.635, 19.424], [5.662, 4.024, 21.043], [4.369, 3.488, 18.608], [9.057, 3.019, 24.783], [7.312, 2.969, 22.822], [2.068, 9.64, 23.292], [3.51, 1.464, 20.275], [0.316, 5.497, 23.014], [3.643, 7.369, 20.848], [10.359, 10.38, 16.285], [0.268, 5.163, 20.325], [9.053, 4.366, 21.143], [8.991, 1.545, 21.112], [5.749, 9.374, 21.12], [9.068, 7.155, 18.151], [7.336, 6.475, 18.961], [0.314, 8.222, 22.814], [7.322, 6.976, 24.407], [6.885, 9.447, 16.744], [7.324, 8.22, 22.817], [8.82, 2.326, 18.8], [7.573, 2.578, 17.325], [2.366, 6.808, 17.647], [7.793, 8.963, 18.966], [3.59, 2.835, 14.998], [8.542, 3.831, 16.533], [0.75, 6.598, 15.655], [3.331, 6.564, 15.223], [0.441, 5.679, 14.212], [8.954, 9.41, 21.183], [0.465, 3.289, 17.218], [0.929, 1.584, 20.813], [5.717, 4.945, 14.971], [2.275, 9.086, 16.855], [5.004, 6.59, 14.854], [0.981, 10.083, 17.517], [6.378, 10.393, 15.066], [8.609, 4.076, 11.919], [7.928, 4.085, 13.982], [10.49, 10.432, 19.334], [6.814, 8.533, 11.911], [6.572, 1.212, 19.954], [1.638, 3.521, 11.156], [1.873, 9.637, 21.237], [0.704, 3.404, 19.426], [1.687, 1.2, 17.817]]}, "structure_after_r2SCAN": {"cell_angstrom": [10.5, 10.5, 30.0], "elements": "O O O O O O Si Si Si O O O Si O Si Si Si Si O O O O O Si O O O Si O O Si O O O Si O O O Si O O Si O O O O O Si Si O Si O O O O O Si O O Si O Si O Si Si Si O O Si O O O O Hf Hf O Hf Hf O O Hf O O O Hf O O O O O O O Hf O Hf O O O O O Hf Hf O O O Hf Hf Hf O Hf O Hf O O O Hf O Hf O O O O O Hf O O O O O Hf O O Hf O Hf O O O Hf O O Hf Hf O O Mo Pm O O O O O Mo O Pm Pm O O Mo Mo O O Pm O O O O O O O", "tags": "11001100000011010001100001110101101101101100000100001011100001010101011112222112122221212122212121222122211211112112121221211112221211111111221211111111111111111111111111", "positions_angstrom": [[1.609, 5.583, 12.728], [3.109, 5.67, 10.595], [2.245, 6.961, 5.955], [9.739, 0.756, 5.169], [0.28, 1.33, 10.909], [6.935, 10.312, 10.203], [4.377, 3.445, 6.737], [8.325, 4.834, 6.517], [2.793, 5.748, 6.884], [3.972, 4.904, 6.104], [1.731, 2.239, 8.807], [9.006, 8.667, 5.496], [3.393, 0.031, 11.658], [4.337, 9.521, 12.512], [6.05, 4.673, 8.745], [7.665, 9.902, 11.608], [5.438, 9.182, 6.573], [8.047, 7.608, 6.294], [8.058, 1.578, 6.94], [1.834, 9.981, 11.763], [4.427, 7.89, 10.548], [2.16, 9.079, 7.706], [0.265, 2.458, 6.745], [9.608, 6.411, 8.528], [4.755, 3.789, 8.297], [7.196, 4.041, 9.731], [4.914, 6.998, 12.996], [0.325, 10.248, 11.128], [3.973, 8.956, 5.898], [7.689, 1.948, 14.919], [6.451, 1.424, 6.817], [7.416, 0.582, 12.68], [3.794, 3.983, 12.464], [10.213, 9.863, 7.376], [8.712, 4.297, 10.32], [9.847, 3.328, 9.618], [1.187, 9.284, 5.298], [5.551, 6.002, 9.453], [4.02, 2.598, 13.318], [9.506, 5.06, 7.63], [9.246, 5.855, 10.01], [2.542, 4.683, 11.71], [5.422, 9.258, 8.216], [1.712, 4.614, 7.355], [3.032, 2.526, 6.623], [6.487, 8.022, 6.167], [5.645, 2.652, 6.105], [4.056, 6.566, 9.661], [9.346, 2.083, 6.079], [3.34, 6.514, 8.196], [2.411, 8.58, 6.17], [6.914, 4.845, 7.364], [1.919, 4.424, 16.931], [8.411, 7.38, 7.902], [0.479, 9.421, 9.79], [9.318, 9.755, 11.631], [0.728, 2.628, 10.076], [0.404, 7.352, 8.299], [8.251, 6.157, 5.58], [1.647, 2.975, 7.378], [6.047, 0.08, 6.014], [5.167, 8.243, 11.97], [5.942, 1.275, 8.35], [6.644, 1.057, 14.014], [10.173, 9.781, 5.755], [5.581, 10.496, 9.293], [8.738, 3.546, 5.595], [4.22, 0.203, 10.216], [0.667, 8.96, 8.32], [5.622, 2.242, 13.462], [-0.122, 4.071, 14.631], [3.336, 1.44, 12.427], [1.678, 4.078, 20.962], [1.698, 4.22, 22.987], [8.695, 4.214, 22.993], [-0.054, 0.079, 22.695], [-0.048, 6.804, 24.088], [7.012, 7.719, 20.369], [1.225, 6.752, 20.2], [6.95, 5.329, 22.708], [8.076, 0.204, 19.209], [6.95, 0.08, 22.702], [5.201, 5.66, 24.519], [-0.069, 2.801, 22.504], [3.448, 1.551, 24.088], [9.021, 6.863, 20.13], [1.696, 0.411, 24.505], [10.098, 5.476, 18.085], [5.195, 2.848, 24.472], [3.331, 5.515, 19.403], [1.707, 8.104, 24.451], [3.466, 8.053, 22.5], [-0.057, 1.552, 24.087], [5.307, 6.597, 20.527], [3.456, 6.806, 24.088], [7.844, 7.702, 16.261], [8.702, 8.101, 24.465], [6.636, 3.65, 18.522], [1.702, 5.664, 24.511], [1.69, 2.85, 24.454], [5.202, 9.466, 22.984], [-0.047, 8.432, 20.235], [8.698, 0.406, 24.513], [3.451, 0.08, 22.693], [5.206, 8.102, 24.463], [7.239, 2.797, 20.322], [5.348, 5.188, 18.879], [5.201, 4.215, 22.996], [5.568, 2.541, 16.479], [3.379, 3.26, 20.227], [-0.03, 8.092, 18.132], [3.715, 3.841, 16.477], [5.193, 0.406, 24.511], [5.124, 7.878, 15.651], [4.718, 5.537, 16.971], [6.946, 1.552, 24.095], [5.053, 9.899, 17.667], [8.697, 9.465, 22.986], [7.501, 0.511, 17.1], [8.705, 5.658, 24.517], [3.456, 2.801, 22.507], [9.286, 6.216, 13.528], [3.454, 5.328, 22.703], [4.404, 10.298, 19.418], [3.309, 8.438, 19.114], [5.276, 3.852, 20.759], [4.012, 3.312, 18.362], [8.689, 2.849, 24.471], [6.944, 2.799, 22.51], [1.7, 9.47, 22.98], [3.048, 1.312, 19.948], [-0.052, 5.326, 22.702], [3.336, 7.194, 20.552], [9.883, 9.805, 15.906], [-0.111, 5.012, 20.084], [8.662, 4.217, 20.859], [8.668, 1.406, 20.753], [5.352, 9.199, 20.814], [8.683, 6.997, 17.847], [7.002, 6.324, 18.726], [-0.054, 8.051, 22.502], [6.954, 6.806, 24.094], [6.506, 9.27, 16.497], [6.956, 8.05, 22.505], [8.448, 2.186, 18.444], [7.245, 2.451, 16.953], [1.936, 6.718, 17.565], [7.477, 8.789, 18.615], [3.383, 2.828, 14.762], [8.251, 3.841, 16.369], [0.655, 6.663, 15.493], [3.234, 5.736, 14.995], [0.33, 5.7, 14.084], [8.586, 9.272, 20.856], [-0.004, 3.289, 17.063], [0.502, 1.401, 20.559], [6.07, 5.081, 14.661], [1.933, 8.981, 16.68], [4.861, 6.394, 14.761], [0.528, 9.925, 17.131], [6.104, 10.309, 14.833], [8.665, 3.991, 11.878], [7.997, 4.074, 13.927], [10.166, 10.328, 18.986], [6.778, 8.553, 11.993], [6.216, 1.02, 19.698], [1.558, 3.594, 11.067], [1.484, 9.529, 20.925], [0.261, 3.215, 19.243], [1.011, 1.149, 17.122]]}, "notes_on_the_results": {"known_limit": "Where our DFT code holds a lanthanide's 4f shell in the core, it uses pslibrary's PAW files with an added f projector. That projector was set by agreement with VASP, so a repeat in VASP isn't wholly independent. "}, "run_times": ["melt and quench of 2 cells with the learned potential PET-MAD, 64 runs (170 atoms): 2,472 to 7,018 s each on 4 vCPUs (AMD EPYC, Intel Xeon).", "r²SCAN relaxation in our DFT code, 126 runs (170 atoms): 130 to 1,284 s each on 16 vCPUs (AMD EPYC, Intel Xeon).", "HSE06 single point in our DFT code, 4 runs (170 atoms): 498 to 1,972 s each on 16 vCPUs (AMD EPYC, Intel Xeon)."]}